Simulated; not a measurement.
{"step": "BH3* → BH2* + H*", "covered_by": "I*, 7 in the cell, or 6.2 a nm²", "face": "Mo(110)", "about": "Part of a network of reactions for the thermal atomic layer deposition of Mo on itself. The slab was cut from the crystal at rev-vdW-DF2's lattice (a = 3.149 Å), and is 6.7 Å thick, with its lowest 50% of atoms held. In rev-vdW-DF2's tests of this slab with Cl, CO and an adatom, a finer k-mesh than the energies' moved an energy of adsorption by up to 0.03 eV (1.5%), a wider cell (where the site was the same) by 0.02 eV (0.8%), and more held layers by 0.02 eV (0.9%), where the percentages are of those energies' mean size. ", "method": "Plane-wave PAW DFT in our DFT code. rev-vdW-DF2 made the structures and vibrations, from starts that learned potentials proposed, and r²SCAN+rVV10, optB88-vdW and RPBE are single points on those structures. optB88-vdW is close kin to rev-vdW-DF2, so their agreement shows little. RPBE has no dispersion, so it binds large fragments too weakly, to the slab and to each other. A star marks what is adsorbed. Energies are electronic, with no zero-point energy unless they say so. PET-MAD ran with D3 dispersion. The slab is Mo64, with its lowest 32 atoms held, in a cell of 1.12 nm² by 22.5 Å, with a dipole correction. Its k-mesh is 2×2 shifted for structures and 3×3 for energies, which are extrapolated from a Gaussian smearing of 0.2 eV. Each energy had a search for lower electronic states. rev-vdW-DF2's also tested for a magnet, and the other methods have spin only where it found one. In a bond or a structure the slab's atoms are marked (s) and the layer's (l), and z is from the slab's highest atom under the layer alone. Atoms count as bonded within 1.22 times the sum of their covalent radii plus 0.1 Å, and hollows of different stacking aren't told apart. Wavenumbers are with the slab held still, so by the reduced mass the stretch of a bond to one of its atoms is too low, by up to about half where that atom is much the lighter. The layer is held still too, so the stretch of a heavy atom's bond to one of its light atoms can be several times too low. The layer's copies are spectators, and whatever the equation names is added to them. Every structure has that same count, which stay whole on the slab but are arranged anew, and its energy is taken against the layer alone, as its own search arranged it, which needn't be the lowest way. What is added can squeeze the spectators into the rest of a small cell, which can cost more than on a wide face at this coverage. Only a metal atom that is added, bare or in a complex, may bond to spectators, and not if one of its ligands is their like. Any other bond to one counts as another species, and so as another step. Whether such a layer would form, or last at a process's temperature, isn't tested here. Each reactant and product is at its lowest found, in a cell of its own with the whole layer.", "the_layer_alone_in_rev-vdW-DF2": {"copies_by_their_bonds": {"I to 3 Mo": 6, "I to 4 Mo": 1}}, "search": "The learned potential PET-MAD began 18 scans and 40 guesses with the bonds half made, tried tops in 64 further arrangements of the spectators, and refined the lowest. DFT tried 3 of its lowest paths, and a lower one may exist. Moves between sites, of the spectators too, are taken to be faster than the step.", "known_errors": ["Against 15 barriers of small molecules on Ru, Rh, Ir and NiAl, derived from measurements (three are those of functionals that match molecular beams, one of them RPBE), the mean absolute error was 0.41 eV (46% of the mean size) in rev-vdW-DF2, 0.50 (55%) in r²SCAN+rVV10, 0.35 (39%) in optB88-vdW and 0.16 (18%) in RPBE. On average rev-vdW-DF2 put the 7 from the gas 0.56 eV (77%) too low, the 5 splittings on the surface 0.29 eV (31%) too low and the 3 recombinations 0.28 eV (22%) too high. In rev-vdW-DF2, 29 differences between them of over 0.2 eV (0.87 on average) were 58% off, and 86% had the right sign. So rev-vdW-DF2 missed our pass mark (0.2 eV and 25%, with differences under 50% off and 85% right in sign). RPBE met it. Trends between faces are barely tested. No measured case had a halogen, a precursor or a large ligand, or was on Mo or a silicide.", "That check is of clean faces. Among spectators only two values were checked, water's binding among O on Ru and CO's barrier to burning among O on Rh (with 0.44 of a layer, against the measured 0.5), and the mean absolute error was 0.18 eV (20% of the mean size) in rev-vdW-DF2, 0.33 (37%) in r²SCAN+rVV10, 0.18 (21%) in optB88-vdW and 0.27 (30%) in RPBE. These are too few for a pass.", "A lower arrangement may exist. A fragment that is no step's reactant has seldom had such a start.", "Of 161 random states and tops on covered faces, a search twice as long from another seed found one lower by over 0.1 eV for 29 (18%), by 1.12 eV at most, and only a higher one for 25. It found one for 1 of the 2 that had none.", "In 14 random cases with no spin in the narrower cells, VASP's r²SCAN+rVV10 gave the saddles' heights over their two ends within 0.008 eV of this program's on average (1.0% of their mean size), and 0.04 eV at worst."], "outcome": "The top is a saddle that was converged on DFT's forces, with a negative curvature along its mode. DFT relaxations from its two sides gave the structures before and after it. Those could stop at 0.05 eV/Å, so either may be a shelf and no true minimum.", "top_above_the_reactants_eV": {"covered": {"rev-vdW-DF2": 0.14, "r²SCAN+rVV10": 0.08, "optB88-vdW": 0.23, "RPBE": 0.15, "range": "0.15 eV, 100% of their mean size (0.15 eV without RPBE)"}, "clean": {"rev-vdW-DF2": 0.4, "r²SCAN+rVV10": 0.36, "optB88-vdW": 0.42, "RPBE": 0.35}}, "top_above_the_free_molecule_eV": {"covered": {"rev-vdW-DF2": -1.86, "r²SCAN+rVV10": -2.04, "optB88-vdW": -1.61, "RPBE": -1.11, "range": "0.93 eV, 56% of their mean size (0.43 eV without RPBE)", "signs": "agree"}, "clean": {"rev-vdW-DF2": -2.57, "r²SCAN+rVV10": -2.82, "optB88-vdW": -2.39, "RPBE": -2.09}}, "top_above_the_products_eV": {"covered": {"rev-vdW-DF2": 0.5, "r²SCAN+rVV10": 0.53, "optB88-vdW": 0.55, "RPBE": 0.5, "range": "0.05 eV, 10% of their mean size (0.05 eV without RPBE)"}, "clean": {"rev-vdW-DF2": 0.59, "r²SCAN+rVV10": 0.65, "optB88-vdW": 0.59, "RPBE": 0.55}}, "reaction_energy_eV": {"covered": {"rev-vdW-DF2": -0.36, "r²SCAN+rVV10": -0.45, "optB88-vdW": -0.32, "RPBE": -0.34, "range": "0.13 eV, 35% of their mean size (0.13 eV without RPBE)", "signs": "agree"}, "clean": {"rev-vdW-DF2": -0.2, "r²SCAN+rVV10": -0.29, "optB88-vdW": -0.17, "RPBE": -0.19}}, "rise_of_the_top_from_the_clean_face_eV": {"rev-vdW-DF2": 0.71, "r²SCAN+rVV10": 0.78, "optB88-vdW": 0.78, "RPBE": 0.98, "range": "0.27 eV, 33% of their mean size (0.07 eV without RPBE)", "signs": "agree"}, "rates": {"about": "By transition-state theory, at kT/h over the highest in free energy of the top and the two sides, with no tunnelling, diffusion or count of equivalent paths. Where two fragments meet, a constant is per site, and is to be multiplied by both coverages. The adsorbate's atoms vibrate harmonically on a rigid slab, with imaginary modes and those under 50 cm⁻¹ raised to that, which understates the entropy of what is loosely bound. They leave out the layer's own vibrations and the entropy of its arrangements.", "°C": [200, 300, 400], "forward": {"rev-vdW-DF2_zero_point_change_to_the_top_eV": -0.11, "rev-vdW-DF2_prefactor_over_the_top_at_300_°C_per_s": "7.3e+12", "log10_rate_constant_per_s": {"rev-vdW-DF2": [12.4, 12.6, 12.6], "r²SCAN+rVV10": [13.0, 13.1, 13.1], "optB88-vdW": [11.5, 11.8, 12.0], "RPBE": [12.3, 12.5, 12.6], "range": [1.5, 1.3, 1.1], "range_without_RPBE": [1.5, 1.3, 1.1]}}, "backward": {"rev-vdW-DF2_zero_point_change_to_the_top_eV": -0.05, "rev-vdW-DF2_prefactor_over_the_top_at_300_°C_per_s": "7.3e+12", "log10_rate_constant_per_s": {"rev-vdW-DF2": [7.9, 8.8, 9.5], "r²SCAN+rVV10": [7.6, 8.6, 9.3], "optB88-vdW": [7.4, 8.4, 9.1], "RPBE": [8.0, 8.9, 9.5], "range": [0.6, 0.5, 0.4], "range_without_RPBE": [0.5, 0.4, 0.4]}}, "from_the_gas": {"about": "Of an ideal gas that is trapped at every collision, and then either leaves or takes this step, on 15 sites a nm². It assumes a free way to where the path begins, which may be a ready hole in the layer, so the real chance may be orders of magnitude lower.", "collisions_per_site_and_s_at_10_Pa": [22000.0, 20000.0, 18000.0], "log10_chance_per_collision_if_the_way_in_is_free": {"rev-vdW-DF2": [0.0, 0.0, 0.0], "r²SCAN+rVV10": [0.0, 0.0, 0.0], "optB88-vdW": [0.0, 0.0, 0.0], "RPBE": [0.0, 0.0, 0.0], "range": [0.0, 0.0, 0.0], "range_without_RPBE": [0.0, 0.0, 0.0]}}}, "in_rev-vdW-DF2": {"apart": {"BH3*": "B to 3 Mo; H to 1 Mo (×2)", "BH2*": "B to 3 Mo; H to 1 Mo", "H*": "H to 3 Mo"}, "along_the_path": {"before": {"eV_against_the_top_on_the_structures_mesh": -0.14, "parting_B1–H3_Å": 1.35, "bonded": "B to 3 Mo; H to 2 Mo (×2)"}, "top": {"eV_against_the_top_on_the_structures_mesh": 0.0, "parting_B1–H3_Å": 1.84, "bonded": "B to 3 Mo; H to 2 Mo (×2)"}, "after": {"eV_against_the_top_on_the_structures_mesh": -0.06, "parting_B1–H3_Å": 2.31, "bonded": "B to 4 Mo; H to 2 Mo; H to 3 Mo"}}, "at_the_top": {"bonds_to_the_slab_Å": {"B1–Mo(s)": [2.24, 2.24, 2.59], "H2–Mo(s)": [1.95, 2.07], "H3–Mo(s)": [1.87, 1.98]}, "own_bonds_Å": {"B1–H2": 1.37, "B1–H4": 1.2}, "bader_charge_e": -0.88, "bader_charges_e": {"B1": 0.51, "H2": -0.47, "H3": -0.33, "H4": -0.58}, "work_function_eV": {"the_layer_alone": 4.12, "with_it": 4.14}, "wavenumbers_cm-1": "601i 227 378 481 659 702 893 1003 1182 1368 1457 2534", "to_the_nearest_spectators_Å": ["H3–I(l) 2.96", "H2–I(l) 3.19", "B1–I(l) 3.39"], "structure_Å": "B1 0.00 0.00 1.44; H2 -0.21 1.35 1.32; H3 -1.76 -0.38 1.05; H4 0.01 -0.16 2.63; Mo(s) 1.15 1.20 -0.06; Mo(s) -0.74 -1.47 -0.08; Mo(s) -1.64 1.18 -0.17; I(l) -4.43 -0.70 2.28; I(l) -0.77 4.34 2.26; I(l) -0.81 -3.21 2.20"}}, "doubts": ["The barrier to getting through the layer from the gas has no estimate here, and may be what limits this step."], "run_times": ["a search for a fragment's layers with the learned potential PET-MAD (74 atoms): 528 s on 16 vCPUs (AMD EPYC).", "anneals by molecular dynamics, and relaxations with a learned potential, and not DFT (71 atoms): 73 s on one shared H100.", "relaxations with a learned potential, and not DFT (71 atoms): 1 s on one shared H100.", "rev-vdW-DF2 relaxation of a slab in our DFT code, 4 runs (71 atoms): 49 to 97 s each on 16 vCPUs (AMD EPYC).", "rev-vdW-DF2 single point on a slab in our DFT code, with a search for lower electronic states, 3 runs (71 to 75 atoms): 50 to 365 s each on 16 vCPUs (AMD EPYC, Intel Xeon).", "a search for a fragment's poses with the learned potential PET-MAD (68 atoms): 85 s on 16 vCPUs (AMD EPYC).", "a search for a step's saddles with the learned potential PET-MAD, 2 runs (68 to 75 atoms): 258 to 411 s each on 16 vCPUs (AMD EPYC).", "a search for a fragment's poses among spectators with the learned potential PET-MAD (75 atoms): 149 s on 16 vCPUs (AMD EPYC).", "rev-vdW-DF2 search for a saddle and its ends in our DFT code, with the learned potential PET-MAD choosing the steps (75 atoms): 679 s on 16 vCPUs (Intel Xeon).", "r²SCAN+rVV10 single point on a slab in our DFT code, with a search for lower electronic states, 2 runs (71 to 75 atoms): 153 to 366 s each on 16 vCPUs (AMD EPYC, Intel Xeon).", "optB88-vdW single point on a slab in our DFT code, with a search for lower electronic states, 2 runs (71 to 75 atoms): 46 to 101 s each on 16 vCPUs (AMD EPYC, Intel Xeon).", "RPBE single point on a slab in our DFT code, with a search for lower electronic states, 2 runs (71 to 75 atoms): 42 to 123 s each on 16 vCPUs (AMD EPYC, Intel Xeon).", "rev-vdW-DF2 force constants of an adsorbate by finite differences in our DFT code (75 atoms): 960 s on 16 vCPUs (Intel Xeon)."]}